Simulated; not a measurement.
{"formula": "YSc2Ni2", "space_group": "P4/mbm", "property": "Bader charges", "method": {"name": "r²SCAN, with Bader's analysis of the density", "program": "our DFT code", "known_error": "In our tests on over 100 crystals, our DFT code's and VASP's mean charges of an element differed by 0.01 e in the median, and by about 0.3 e at most, in perchlorates, where our DFT code's match a calculation with all the electrons."}, "notes": ["A Bader charge is not an oxidation state: in a salt it's usually smaller, and in an alloy it also counts how the atoms share the space.", "Our own script averages the atoms' charges, and gives any maximum of the density on a bond between two like atoms of a non-metal or metalloid to those atoms.", "Electrons between the atoms, as in an electride, count as an atom's unless the density has a maximum there."], "structure": {"cell": {"a": 7.18, "c": 3.711}, "sites": [["Y", "2a", 0, 0, 0], ["Sc", "4h", 0.1564, 0.6564, 0.5], ["Ni", "4g", 0.3752, 0.8752, 0]], "relaxed_in": "r²SCAN", "starting_structure": "a calculated one from the Alexandria database"}, "values": {"mean_charges_e": {"Y": 0.92, "Sc": 1.39, "Ni": -1.85}, "mean_basin_volumes_Å3": {"Y": 20.5, "Sc": 12.8, "Ni": 24.8}}, "ground_state": {"method": "r²SCAN", "program": "our DFT code", "energy_above_hull_meV_per_atom": 109, "magnetic_order": "none"}, "run_times": {"this_property": ["Our DFT code, r²SCAN single point with Bader charges (10 atoms, 448 k-points): 48 s on 4 vCPUs (Intel Xeon)."]}}